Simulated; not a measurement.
{"formula": "Pd3Au2Ge", "space_group": "Cmmm", "property": "Mössbauer parameters", "of": {"nucleus": "197Au"}, "method": {"name": "r²SCAN", "program": "dft", "known_error": "Those of linear gold(I) were 11 to 38% too small, and those of square-planar gold(III) up to 1.9 mm/s off, most of all where the measured one is near zero."}, "notes": ["Spin–orbit coupling is left out, which can move the gradients at and beside Au. In our tests it moved some heavy elements' by next to nothing, and Bi's in Bi₂Se₃ by over half."], "values": {"sites": {"Au1": {"isomer_shift_mm_per_s": null, "quadrupole_splitting_mm_per_s": 0.73, "Vzz_1e21_V_per_m2": 6.55, "asymmetry": 0.6, "Vzz_axis": "along b"}, "Au2": {"isomer_shift_mm_per_s": null, "quadrupole_splitting_mm_per_s": -0.82, "Vzz_1e21_V_per_m2": -7.58, "asymmetry": 0.32, "Vzz_axis": "along c"}, "Au3": {"isomer_shift_mm_per_s": null, "quadrupole_splitting_mm_per_s": -0.32, "Vzz_1e21_V_per_m2": -3.03, "asymmetry": 0.06, "Vzz_axis": "along b"}}}, "structure": {"cell": {"a": 4.26, "b": 12.827, "c": 6.939}, "sites": [["Pd", "4k", 0, 0, 0.2594], ["Pd", "8n", 0, 0.3231, 0.2836], ["Au", "2b", 0.5, 0, 0], ["Au", "2c", 0.5, 0, 0.5], ["Au", "4i", 0, 0.1667, 0], ["Ge", "4j", 0, 0.1545, 0.5]], "relaxed_in": "r²SCAN", "starting_structure": "a calculated one from the Alexandria database"}, "ground_state": {"method": "r²SCAN", "program": "dft", "energy_above_hull_meV_per_atom": 80, "magnetic_order": "none"}, "notes_on_the_results": {"notes": ["The parameters are for atoms at rest. Velocities are for the γ ray of 77.3 keV. The splitting has the sign of eQVzz, for the ground level's tabulated quadrupole moment Q of +547 mb (Stone, IAEA, INDC(NDS)-0833, 2021). A site's number counts its element's sites in the structure's order.", "At Au1 the isomer shift comes out as +0.16 mm/s.", "At Au2 the isomer shift comes out as +0.46 mm/s.", "At Au3 the isomer shift comes out as +0.17 mm/s.", "By Löwdin's projections in the DFT code, Au1's d orbitals hold 9.78 electrons, and dxy + dx²−y² − (dxz + dyz)/2 − dz² is −0.02, with z along the axis of Vzz; Au2's d orbitals hold 9.70 electrons, and dxy + dx²−y² − (dxz + dyz)/2 − dz² is −0.05, with z along the axis of Vzz; Au3's d orbitals hold 9.76 electrons, and dxy + dx²−y² − (dxz + dyz)/2 − dz² is 0.00, with z along the axis of Vzz. These counts move charge from anions to cations, so they compare only between sites with like neighbours, and to about 0.03 electron. A positive imbalance makes Vzz more positive, but uneven p orbitals, which aren't counted, often outweigh it.", "The isomer shift is against a source in Pt, from the density at the nucleus by a straight line that is fitted to the measured shifts of 12 sites. It misses those by nearly a fifth of their range, so the shift isn't given as a value."]}, "run_times": {"this_property": ["r²SCAN single point with electric field gradients (12 atoms, 1,050 k-points): 56 s on 4 vCPUs (Intel Xeon).", "r²SCAN single point with electric field gradients on a coarser k-mesh as a check (12 atoms, 480 k-points): 75 s on 4 vCPUs (Intel Xeon).", "r²SCAN single point (12 atoms, 480 k-points): 29 s on 16 vCPUs (Intel Xeon).", "Together these used 16 vCPU-minutes."]}}